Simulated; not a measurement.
{"molecule": "RhClBr2", "what": "How dibromochlororhodium ionises, takes up an electron and breaks into ions, in the gas", "formula": "Br2ClRh", "about": "Each species is calculated as one molecule in vacuum, in its lowest form found. Molecules are chosen to fill series, and some have never been made.", "series": ["The ions of MClBr2, in the gas", "The ions of RhClX2, in the gas", "The ions of RhCl₃₋ₙBrₙ, in the gas", "The ions of RhClBrₙ, in the gas", "Ions by the loss of Cl from MClBr2, in the gas", "Ions by the loss of Cl from RhClX2, in the gas", "Ions by the loss of Cl from RhCl₃₋ₙBrₙ, in the gas", "Ions by the loss of Cl from RhClBrₙ, in the gas", "Ions by the loss of Br from MClBr2, in the gas", "Ions by the loss of X from RhClX2, in the gas", "Ions by the loss of Br from RhCl₃₋ₙBrₙ, in the gas"], "method": {"program": "PySCF 2.15.1, with density fitting. Our own code converges most of its orbitals, by direct minimisation, moves the atoms, and does some of its sums in a faster order.", "structures": "Relaxed in ωB97X-D3(BJ) and def2-TZVP (def2-SVP on C and H past 12 atoms), with core potentials beyond Kr, and with diffuse s and p functions for an anion. Differences of its forces gave the harmonic vibrations. Hirshfeld's charges and spins rest on spherical, spin-restricted Hartree–Fock atoms in their ground configurations, with fractional fillings.", "search": "A neutral's shapes, conformers and spins were searched with the learned potential OrbMol-v2, and then with DFT. Each ion was relaxed in its likely spins, first in def2-SVP, from the neutral's structure, from forms that the potential proposed and, with up to 8 atoms, from stretched and bent ones. It's the lowest form that any start reached, even if its bonds changed. Other isomers weren't searched for, and may lie lower. For RhClBr2⁺, a low form with other bonds that the search had passed over was then tried in ωB97M-V. Whatever its spin, such a further form is given only if, with the shared terms, it's over 0.05 eV below the first in ωB97M-V, and below it in another functional too.", "energies": "Differences of single points on those structures, with all electrons and scalar relativity (X2C), in x2c-TZVPPall with diffuse s, p and d functions (on H, x2c-TZVPall with a diffuse s). Each electronic state is the lowest found in ωB97X-D3(BJ), and the other methods start from it. Open shells are unrestricted, and so is a singlet where that was found to lower it. The main method is ωB97M-V, whose VV10 term is added after convergence, and B2GP-PLYP is a double hybrid. Each species has the spin that is lowest in ωB97M-V, unless all three other functionals put another lower. PBE0, and r²SCAN more so, tend to spread a hole or an extra electron too widely, which makes such ions too stable. An anion counts only if it holds its electron, in ωB97M-V and at its own structure, since the energy of one that doesn't depends on the basis.", "CCSD(T)": "On BHandHLYP's determinant of the same state, in x2c-QZVPPall with diffuse s to f functions (on H, x2c-TZVPPall with diffuse s and p). The empty orbitals are cut to the natural ones with fillings over about 10⁻⁴, and MP2 adds the rest. The valence is correlated, with the outer core of groups 1 to 12 and the filled d shell of groups 13 and 14. It isn't extrapolated to a complete basis.", "shared_terms": "Every method's value includes the same spin–orbit shift, from two-component X2C with Boettger's screening, in a split-valence basis, with 30% exact and 70% non-collinear Slater exchange, whose spin part is scaled where a transition metal's spin would otherwise change. In tests that scaling itself lowered a state by up to 0.14 eV (2% of an ionisation energy), and which states had it isn't recorded. The shift can also miss much of a degenerate level's lowering, which matters most in small radicals of heavy metals. Adiabatic values and thresholds are for 0 K, with the same unscaled zero-point energies. Vertical ones have none. An affinity is positive where the anion lies below the neutral.", "neutrals_whose_search_was_refined_in_PBE0-D3(BJ)_in_dft": ["RhBr2"]}, "checks_against_measurements": ["On 24 measured vertical ionisation energies of transition metals' compounds (d⁰ and d¹⁰ halides and oxides, metallocenes and two carbonyls), ωB97M-V is off by a mean of 0.22 eV (2.3%), which passes the limit of 5% that was set beforehand, as do its trends. It had no case like this one, so this counts as unchecked.", "On 23 measured adiabatic ionisation energies of transition metals' compounds (small oxides, carbonyls, Cp compounds and three monofluorides), ωB97M-V is off by a mean of 0.22 eV (2.9%), which passes the limit of 5% that was set beforehand, as do its trends. It had no case like this one, so this counts as unchecked.", "On 36 measured adiabatic electron affinities of transition metals' compounds (mostly oxides and carbonyls, with only two halides), ωB97M-V is off by a mean of 0.20 eV (9.8%), which passes the limit of 12% that was set beforehand, as do its trends. It had no case like this one, so this counts as unchecked.", "On 14 measured vertical detachment energies (two thirds of them of metal halides' closed-shell anions), ωB97M-V is off by a mean of 0.13 eV (2.7%), but that is too few to judge. It gave no value for 1 more. Its mean signed error is -2.0%, and its largest is 0.22 eV. Its differences between related molecules are 17% off, and 5 of the 5 that are clearly not zero have the right sign. The other methods' mean errors are PBE0-D3(BJ) 11.1% on 14, r²SCAN-D4 15.0% on 14, B2GP-PLYP-D3(BJ) 5.4% on 14, CCSD(T) 1.2% on 14.", "On 16 measured thresholds of dissociative ionisation (of halomethanes, three hydrides and three carbonyls), ωB97M-V is off by a mean of 0.25 eV (2.1%), which passes the limit of 3% that was set beforehand, as do its trends. It had no case like this one, so this counts as unchecked.", "Vertical affinities and the other thresholds have no check of their own."], "check_of_the_search": "120 of these molecules, of up to 25 atoms, were drawn at random and calculated again from other starts, with twice the search. Of 63 main-group ones, 59 kept their ionisation energies and adiabatic affinity within 0.05 eV (about 0.5% of an ionisation energy), and in 1 a value changed by over 0.2 eV or only one search found the ion. Of 57 with a transition metal, 54 kept their ionisation energies and adiabatic affinity within 0.05 eV (about 0.5% of an ionisation energy), and in none a value changed by over 0.2 eV or only one search found the ion.", "check_in_a_second_code": "Psi4 1.11 repeated ωB97M-V's single points for 56 small molecules drawn at random, from its own first guess and with no search for the electronic state. Of 99 adiabatic ionisation energies and affinities, 88 agree within 0.02 eV (about 0.2% of an ionisation energy, or 1% of an affinity), and 9 differ by over 0.1 eV. In 8 of those Psi4's total energies are the higher, as they would be if it stopped in a higher state. The median difference is 0.3 meV. ", "doubts": ["Some of these results are doubtful; see the notes after them."], "ionisation": {"vertical_ionisation_energy": {"eV": {"ωB97M-V": 9.81, "PBE0-D3(BJ)": 9.49, "r²SCAN-D4": 9.22, "B2GP-PLYP-D3(BJ)": 10.01, "CCSD(T)": 9.56}, "agreement": "They agree on its sign, and span 0.79 eV (8% of ωB97M-V's).", "of_which_eV": {"spin–orbit": -0.12}}, "adiabatic_ionisation_energy": {"eV": {"ωB97M-V": 9.87, "PBE0-D3(BJ)": 9.35, "r²SCAN-D4": 8.99, "B2GP-PLYP-D3(BJ)": 9.3, "CCSD(T)": 9.56}, "agreement": "They agree on its sign, and span 0.88 eV (9% of ωB97M-V's).", "of_which_eV": {"zero-point": 0.0, "spin–orbit": -0.03}}, "the_ion's_relaxation_from_the_neutral's_structure_in_ωB97M-V_eV": -0.03, "the_orbital_that_is_emptied_in_ωB97M-V": {"percent_on": {"Rh 4d": 48, "Br 4p": 42, "Cl 3p": 9}, "rms_radius_Å": 1.9, "without_that_electron_it_is_a": "doublet"}}, "attachment": {"vertical_electron_affinity": {"eV": {"ωB97M-V": 3.1, "PBE0-D3(BJ)": 3.0, "r²SCAN-D4": 2.86, "B2GP-PLYP-D3(BJ)": 2.74, "CCSD(T)": 2.93}, "agreement": "They agree on its sign, and span 0.36 eV (12% of ωB97M-V's).", "of_which_eV": {"spin–orbit": 0.02}}, "adiabatic_electron_affinity": {"eV": {"ωB97M-V": 4.21, "PBE0-D3(BJ)": 4.09, "r²SCAN-D4": 3.93, "B2GP-PLYP-D3(BJ)": 3.81, "CCSD(T)": 4.07}, "agreement": "They agree on its sign, and span 0.40 eV (10% of ωB97M-V's).", "of_which_eV": {"zero-point": 0.02, "spin–orbit": 0.06}}, "anion's_vertical_detachment_energy": {"eV": {"ωB97M-V": 4.85, "PBE0-D3(BJ)": 4.45, "r²SCAN-D4": 4.04, "B2GP-PLYP-D3(BJ)": 4.5, "CCSD(T)": 4.6}, "agreement": "They agree on its sign, and span 0.81 eV (17% of ωB97M-V's).", "of_which_eV": {"spin–orbit": 0.04}}, "the_ion's_relaxation_from_the_neutral's_structure_in_ωB97M-V_eV": -1.04, "the_extra_electron's_orbital_in_the_relaxed_anion_in_ωB97M-V": {"percent_on": {"Rh 4d": 72, "Br 4p": 20, "Cl 3p": 8}, "rms_radius_Å": 1.6, "without_that_electron_it_is_a": "quintet"}}, "breaking": {"a_threshold_is": "The least energy that an electron has to bring, for two parts at rest in their lowest forms. An ion can appear later than that, since no barrier or rate of breaking is calculated, and attachment happens only at the molecule's resonances, which aren't calculated either. A negative threshold means that the step gives out energy. To break a bond into neutrals or an ion pair, an electron usually has to excite the molecule first, which can take several eV more than the energy given. Only the breaks that are listed were calculated, and another, such as one within a ligand or the loss of H2 or HX, may need less.", "breaks": [{"parts": [{"species": "RhBr2", "name": "rhodium dibromide", "spins": {"RhBr2": "quartet", "RhBr2⁺": "triplet", "RhBr2⁻": "triplet"}, "in_ωB97M-V_eV": {"adiabatic ionisation energy": 9.69, "adiabatic electron affinity": 3.55}}, {"species": "Cl", "name": "chlorine atom", "spins": {"Cl": "doublet", "Cl⁺": "triplet", "Cl⁻": "singlet"}, "in_ωB97M-V_eV": {"adiabatic ionisation energy": 12.99, "adiabatic electron affinity": 3.59}}], "thresholds": [{"bond dissociation energy at 0 K": "RhClBr2 → RhBr2 + Cl", "eV": {"ωB97M-V": 2.1, "PBE0-D3(BJ)": 2.14, "r²SCAN-D4": 2.42, "B2GP-PLYP-D3(BJ)": 2.5, "CCSD(T)": 2.27}, "agreement": "They agree on its sign, and span 0.40 eV (19% of ωB97M-V's).", "of_which_eV": {"zero-point": -0.04, "spin–orbit": -0.08}}, {"dissociative ionisation": "e⁻ + RhClBr2 → RhBr2⁺ + Cl + 2 e⁻", "eV": {"ωB97M-V": 11.78, "PBE0-D3(BJ)": 11.68, "r²SCAN-D4": 11.78, "B2GP-PLYP-D3(BJ)": 12.0, "CCSD(T)": 11.76}, "agreement": "They agree on its sign, and span 0.32 eV (3% of ωB97M-V's).", "of_which_eV": {"zero-point": -0.03, "spin–orbit": -0.11}, "dissociation_energy_of_RhClBr2⁺_into_these_in_ωB97M-V_eV": 1.91}, {"dissociative ionisation": "e⁻ + RhClBr2 → RhBr2 + Cl⁺ + 2 e⁻", "eV": {"ωB97M-V": 15.08, "PBE0-D3(BJ)": 15.11, "r²SCAN-D4": 15.45, "B2GP-PLYP-D3(BJ)": 15.39, "CCSD(T)": 15.17}, "agreement": "They agree on its sign, and span 0.37 eV (2% of ωB97M-V's).", "of_which_eV": {"zero-point": -0.04, "spin–orbit": -0.05}, "dissociation_energy_of_RhClBr2⁺_into_these_in_ωB97M-V_eV": 5.21}, {"dissociative attachment": "e⁻ + RhClBr2 → RhBr2⁻ + Cl", "eV": {"ωB97M-V": -1.45, "PBE0-D3(BJ)": -1.16, "r²SCAN-D4": -0.85, "B2GP-PLYP-D3(BJ)": -1.09, "CCSD(T)": -1.27}, "agreement": "They agree on its sign, and span 0.60 eV (41% of ωB97M-V's).", "of_which_eV": {"zero-point": -0.05, "spin–orbit": -0.09}, "dissociation_energy_of_RhClBr2⁻_into_these_in_ωB97M-V_eV": 2.76}, {"dissociative attachment": "e⁻ + RhClBr2 → RhBr2 + Cl⁻", "eV": {"ωB97M-V": -1.49, "PBE0-D3(BJ)": -1.38, "r²SCAN-D4": -1.15, "B2GP-PLYP-D3(BJ)": -1.01, "CCSD(T)": -1.25}, "agreement": "They agree on its sign, and span 0.48 eV (32% of ωB97M-V's).", "of_which_eV": {"zero-point": -0.04, "spin–orbit": -0.04}, "dissociation_energy_of_RhClBr2⁻_into_these_in_ωB97M-V_eV": 2.72}, {"ion pair": "e⁻ + RhClBr2 → RhBr2⁺ + Cl⁻ + e⁻", "eV": {"ωB97M-V": 8.2, "PBE0-D3(BJ)": 8.16, "r²SCAN-D4": 8.21, "B2GP-PLYP-D3(BJ)": 8.49, "CCSD(T)": 8.24}, "agreement": "They agree on its sign, and span 0.33 eV (4% of ωB97M-V's).", "of_which_eV": {"zero-point": -0.03, "spin–orbit": -0.07}}]}, {"parts": [{"species": "RhClBr", "name": "bromochlororhodium", "spins": {"RhClBr": "quartet", "RhClBr⁺": "triplet", "RhClBr⁻": "triplet"}, "in_ωB97M-V_eV": {"adiabatic ionisation energy": 9.96, "adiabatic electron affinity": 3.47}}, {"species": "Br", "name": "bromine atom", "spins": {"Br": "doublet", "Br⁺": "triplet", "Br⁻": "singlet"}, "in_ωB97M-V_eV": {"adiabatic ionisation energy": 11.71, "adiabatic electron affinity": 3.23}}], "thresholds": [{"bond dissociation energy at 0 K": "RhClBr2 → RhClBr + Br", "eV": {"ωB97M-V": 1.5, "PBE0-D3(BJ)": 1.66, "r²SCAN-D4": 1.96, "B2GP-PLYP-D3(BJ)": 2.02, "CCSD(T)": 1.76}, "agreement": "They agree on its sign, and span 0.52 eV (35% of ωB97M-V's).", "of_which_eV": {"zero-point": -0.03, "spin–orbit": -0.17}}, {"dissociative ionisation": "e⁻ + RhClBr2 → RhClBr⁺ + Br + 2 e⁻", "eV": {"ωB97M-V": 11.46, "PBE0-D3(BJ)": 11.47, "r²SCAN-D4": 11.57, "B2GP-PLYP-D3(BJ)": 11.78, "CCSD(T)": 11.55}, "agreement": "They agree on its sign, and span 0.32 eV (3% of ωB97M-V's).", "of_which_eV": {"zero-point": -0.02, "spin–orbit": -0.22}, "dissociation_energy_of_RhClBr2⁺_into_these_in_ωB97M-V_eV": 1.59}, {"dissociative ionisation": "e⁻ + RhClBr2 → RhClBr + Br⁺ + 2 e⁻", "eV": {"ωB97M-V": 13.21, "PBE0-D3(BJ)": 13.41, "r²SCAN-D4": 13.77, "B2GP-PLYP-D3(BJ)": 13.69, "CCSD(T)": 13.44}, "agreement": "They agree on its sign, and span 0.56 eV (4% of ωB97M-V's).", "of_which_eV": {"zero-point": -0.03, "spin–orbit": -0.22}, "dissociation_energy_of_RhClBr2⁺_into_these_in_ωB97M-V_eV": 3.34}, {"dissociative attachment": "e⁻ + RhClBr2 → RhClBr⁻ + Br", "eV": {"ωB97M-V": -1.97, "PBE0-D3(BJ)": -1.58, "r²SCAN-D4": -1.27, "B2GP-PLYP-D3(BJ)": -1.5, "CCSD(T)": -1.71}, "agreement": "They agree on its sign, and span 0.70 eV (36% of ωB97M-V's).", "of_which_eV": {"zero-point": -0.04, "spin–orbit": -0.19}, "dissociation_energy_of_RhClBr2⁻_into_these_in_ωB97M-V_eV": 2.24}, {"dissociative attachment": "e⁻ + RhClBr2 → RhClBr + Br⁻", "eV": {"ωB97M-V": -1.73, "PBE0-D3(BJ)": -1.6, "r²SCAN-D4": -1.37, "B2GP-PLYP-D3(BJ)": -1.21, "CCSD(T)": -1.5}, "agreement": "They agree on its sign, and span 0.52 eV (30% of ωB97M-V's).", "of_which_eV": {"zero-point": -0.03, "spin–orbit": -0.02}, "dissociation_energy_of_RhClBr2⁻_into_these_in_ωB97M-V_eV": 2.48}, {"ion pair": "e⁻ + RhClBr2 → RhClBr⁺ + Br⁻ + e⁻", "eV": {"ωB97M-V": 8.23, "PBE0-D3(BJ)": 8.21, "r²SCAN-D4": 8.24, "B2GP-PLYP-D3(BJ)": 8.54, "CCSD(T)": 8.29}, "agreement": "They agree on its sign, and span 0.33 eV (4% of ωB97M-V's).", "of_which_eV": {"zero-point": -0.02, "spin–orbit": -0.07}}]}], "notes": ["In ωB97M-V the lowest dissociative ionisation here is e⁻ + RhClBr2 → RhClBr⁺ + Br + 2 e⁻, at 11.46 eV. It's the lowest in the other methods too.", "In ωB97M-V the lowest dissociative attachment here is e⁻ + RhClBr2 → RhClBr⁻ + Br, at -1.97 eV. Another is lower in PBE0-D3(BJ) and r²SCAN-D4."]}, "structures": [{"species": "RhClBr2", "spin": "singlet", "spins_relaxed": ["singlet", "triplet", "quintet"], "electronic_energies_of_other_low_spins_over_this_one_eV": {"triplet": {"ωB97M-V": 0.09, "PBE0-D3(BJ)": -0.12, "r²SCAN-D4": -0.22, "B2GP-PLYP-D3(BJ)": 0.23}, "quintet": {"ωB97M-V": 0.4, "PBE0-D3(BJ)": 0.14, "r²SCAN-D4": -0.05, "B2GP-PLYP-D3(BJ)": 0.43}}, "starts_relaxed": {"by the learned potential": 54, "by DFT": 16}, "in_ωB97X-D3(BJ)": {"parts": [{"part": "Rh", "count": 1, "Hirshfeld_charge_e": 0.4}, {"part": "Cl", "count": 1, "distances_Å": {"Rh–Cl": 2.158}, "Hirshfeld_charge_e": -0.17}, {"part": "Br", "count": 2, "distances_Å": {"Rh–Br": 2.288}, "Hirshfeld_charge_e": -0.12}], "angles_degrees": {"Br–Rh–Br": [100], "Br–Rh–Cl": [103]}, "zero_point_energy_eV": 0.081, "harmonic_wavenumbers_cm⁻¹": "73 83 90 306 323 438", "atoms_Å": "Rh 0.000 0.000 0.000; Cl -0.201 1.671 -1.350; Br -1.001 0.744 1.919; Br 2.200 0.093 0.624"}}, {"species": "RhClBr2⁺", "spin": "quartet", "⟨S²⟩_in_ωB97M-V": 3.77, "spins_relaxed": ["doublet", "quartet", "sextet"], "electronic_energies_of_other_low_spins_over_this_one_eV": {"doublet": {"ωB97M-V": -0.02, "PBE0-D3(BJ)": 0.19, "r²SCAN-D4": 0.31, "B2GP-PLYP-D3(BJ)": 0.24}}, "starts_relaxed": {"by the learned potential": 60, "by DFT": 25}, "in_ωB97X-D3(BJ)": {"parts": [{"part": "Rh", "count": 1, "Hirshfeld_charge_e": 0.55, "Hirshfeld_spin": 1.59}, {"part": "Cl", "count": 1, "distances_Å": {"Rh–Cl": 2.133}, "Hirshfeld_charge_e": 0.04, "Hirshfeld_spin": 0.4}, {"part": "Br", "count": 1, "distances_Å": {"Rh–Br": 2.226}, "Hirshfeld_charge_e": 0.25, "Hirshfeld_spin": 0.52}, {"part": "Br", "count": 1, "distances_Å": {"Rh–Br": 2.256}, "Hirshfeld_charge_e": 0.16, "Hirshfeld_spin": 0.49}], "angles_degrees": {"Br–Rh–Br": [104], "Br–Rh–Cl": [106, 150]}, "zero_point_energy_eV": 0.086, "harmonic_wavenumbers_cm⁻¹": "76 82 98 311 345 471", "atoms_Å": "Rh 0.000 0.000 0.000; Cl -0.984 1.043 -1.579; Br -1.459 -0.092 1.679; Br 1.821 -1.048 0.821"}}, {"species": "RhClBr2⁻", "spin": "quartet", "⟨S²⟩_in_ωB97M-V": 3.76, "spins_relaxed": ["doublet", "quartet"], "electronic_energies_of_other_low_spins_over_this_one_eV": {"doublet": {"ωB97M-V": 0.04, "PBE0-D3(BJ)": 0.12, "r²SCAN-D4": 0.1, "B2GP-PLYP-D3(BJ)": 0.04}}, "starts_relaxed": {"by the learned potential": 40, "by DFT": 17}, "in_ωB97X-D3(BJ)": {"parts": [{"part": "Rh", "count": 1, "Hirshfeld_charge_e": 0.32, "Hirshfeld_spin": 2.38}, {"part": "Cl", "count": 1, "distances_Å": {"Rh–Cl": 2.335}, "Hirshfeld_charge_e": -0.44, "Hirshfeld_spin": 0.2}, {"part": "Br", "count": 2, "distances_Å": {"Rh–Br": 2.468}, "Hirshfeld_charge_e": -0.44, "Hirshfeld_spin": 0.21}], "angles_degrees": {"Br–Rh–Br": [119], "Br–Rh–Cl": [120]}, "zero_point_energy_eV": 0.059, "harmonic_wavenumbers_cm⁻¹": "51 65 70 205 243 317", "atoms_Å": "Rh 0.000 0.000 0.000; Cl -0.732 0.697 -2.105; Br -1.313 0.540 2.019; Br 2.096 -1.282 0.223"}}], "notes_on_the_results": {"doubts": ["The methods disagree on the spin of RhClBr2: the triplet is lower in PBE0-D3(BJ) and r²SCAN-D4, by up to 0.22 eV. The relaxed RhClBr2 is taken as the singlet in every method.", "The methods disagree on the spin of RhClBr2: the quintet is lower in r²SCAN-D4, by up to 0.05 eV. The relaxed RhClBr2 is taken as the singlet in every method.", "The methods disagree on the spin of RhClBr2⁺: the doublet is lower in ωB97M-V, by up to 0.02 eV. The relaxed RhClBr2⁺ is taken as the quartet in every method.", "The doublet of RhClBr2⁻ lies too close to its quartet to be sure of its spin.", "The methods disagree on the spin of RhBr2⁺: the singlet is lower in B2GP-PLYP-D3(BJ), by up to 0.17 eV. The relaxed RhBr2⁺ is taken as the triplet in every method.", "The methods disagree on the spin of RhBr2⁺: the quintet is lower in PBE0-D3(BJ) and r²SCAN-D4, by up to 0.16 eV. The relaxed RhBr2⁺ is taken as the triplet in every method.", "In the reference determinant of B2GP-PLYP-D3(BJ), RhBr2⁺ is a mixture of spins (⟨S²⟩ is 2.22, against 2.00 for a pure triplet), which makes B2GP-PLYP-D3(BJ) less sure.", "The methods disagree on the spin of RhClBr⁺: the quintet is lower in PBE0-D3(BJ) and r²SCAN-D4, by up to 0.18 eV. The relaxed RhClBr⁺ is taken as the triplet in every method.", "In the reference determinant of B2GP-PLYP-D3(BJ), RhClBr⁺ is a mixture of spins (⟨S²⟩ is 2.17, against 2.00 for a pure triplet), which makes B2GP-PLYP-D3(BJ) less sure.", "In the reference determinant of B2GP-PLYP-D3(BJ), RhClBr2⁺ at the neutral's structure is a mixture of spins (⟨S²⟩ is 1.22, against 0.75 for a pure doublet), which makes B2GP-PLYP-D3(BJ) less sure.", "In B2GP-PLYP-D3(BJ), RhClBr2⁺ at the neutral's structure slid away from the electronic state that it started in.", "In the reference determinant of CCSD(T), RhClBr2⁻ at the neutral's structure is a mixture of spins (⟨S²⟩ is 0.99, against 0.75 for a pure doublet), which makes CCSD(T) and B2GP-PLYP-D3(BJ) less sure.", "The lowest state of RhClBr2 at the anion's structure differs from the anion's by more than one electron's orbital, so a spectrum's first strong band may be another's.", "With the spin–orbit shift, which the relaxation lacks, the relaxed RhClBr2⁺ is 0.05 eV higher than at the neutral's structure, so it may not be the lowest form."]}, "run_times": ["search over shapes, conformers and spins, with the learned potential OrbMol-v2, 2 runs (3 to 4 atoms): 13 to 17 s each on 4 vCPUs (AMD EPYC).", "ωB97X-D3(BJ) relaxations of a neutral species, with its vibrations, and its single points in four functionals and with spin–orbit coupling, and its ions at that structure, its Hartree–Fock orbitals and its dipole in small fields, in PySCF, 5 runs (1 to 4 atoms): 18 to 3,629 s each on 4 vCPUs (AMD EPYC).", "CCSD(T) in a quadruple-zeta basis, in PySCF, 6 runs (4 atoms): 200 to 1,922 s each on 16 vCPUs (AMD EPYC, Intel Xeon).", "search over the ions' shapes, conformers and spins, with the learned potential OrbMol-v2, 3 runs (3 to 4 atoms): 22 to 37 s each on 4 vCPUs (AMD EPYC).", "ωB97X-D3(BJ) relaxations of a cation, with its vibrations, and its single points in four functionals and with spin–orbit coupling, in PySCF, 5 runs (1 to 4 atoms): 14 to 3,150 s each on 4 vCPUs (AMD EPYC).", "ωB97X-D3(BJ) relaxations of an anion, with its vibrations, and its single points in four functionals and with spin–orbit coupling, in PySCF, 5 runs (1 to 4 atoms): 13 to 3,318 s each on 4 vCPUs (AMD EPYC).", "ωB97X-D3(BJ) relaxations of a cation, with a single point in ωB97M-V, in PySCF (4 atoms): 94 s on 4 vCPUs (AMD EPYC).", "CCSD(T) in a quadruple-zeta basis, in PySCF, 12 runs (3 atoms): 310 to 731 s each on 8 vCPUs (AMD EPYC, Intel Xeon).", "CCSD(T) in a quadruple-zeta basis, in PySCF, 6 runs (1 atoms): 6 to 16 s each on 4 vCPUs (AMD EPYC).", "a repeat of a neutral's Hartree–Fock orbitals, in PySCF (4 atoms): 15 s on 16 vCPUs (AMD EPYC)."]}